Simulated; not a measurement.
{"material": "amorphous SiO₂/largely crystalline HfO₂ with an oxide layer of 50% Dy and 50% Ta", "family": "dipole layers between amorphous silica and largely crystalline hafnia", "design": {"dopant": "Ta", "codopant": "Dy", "share": 50}, "added_cations_1e14_per_cm2": {"Dy": 3.63, "Ta": 3.63}, "method": "Learned potentials made this structure. NEP89 quenched the two films, and PET-MAD relaxed them, and then, with every mass set to 25 u, melted the middle of the stack at 5000 K, held it at 3200 K for 4.5 ps, cooled it to 1400 K in 9 ps and then to 100 K, and relaxed it. r²SCAN in our DFT code at 500 eV (PAW, Γ point, dipole correction) then relaxed it for up to 12 steps, towards 0.12 eV/Å. Atoms tagged 0 stayed where the potentials put them, and those tagged 2 moved as one body. The undoped stacks' and crystalline oxides' values were calculated beforehand in our DFT code, with the same PAW files. A threshold shift is the vacuum step of a blank, which is the same stack with a layer of HfO₂, less this stack's. The learned potential is poor for open 4f shells, so it melted Y in place of Dy, and only the DFT relaxation tells the two apart. There Dy is trivalent, with its 4f electrons held in the core, so their levels are left out of the gap.", "check_against_measurements": "This method missed its check: for six elements, differences between mean shifts were 0.32 V off, where 0.25 was allowed and predicting no change gives 0.44. That supports a large change's direction, and not its size. The other quantities are unchecked. Measured with Dy alone, in other stacks: about −0.25 V from a 1 nm cap, of which an unknown share reached the interface (Van Elshocht et al., Journal of Vacuum Science and Technology B 27, 209, 2009).", "limits": "There is no silicon channel, gate metal or fixed charge, and the layer was put at the interface by hand. The potentials have no explicit long-range electrostatics. PET-MAD's energies favour large dipoles more than r²SCAN's do, so it probably exaggerates differences between layers. The slab's free faces can set its gap. The melt's height is fixed by an assumed volume for each oxide, which the added thickness mostly repeats.", "note": "This is one small glass. Its step scatters from glass to glass by 0.6 to 1.2 V, depending on the layer, so only the mean of many is a prediction. A state's shares are as our DFT code divides it among the atoms, and another division would give other shares.", "caution": "Some of these results are doubtful; see the notes after them.", "zero_of_the_shifts": "The blank only adds HfO₂ to HfO₂, which should shift nothing, yet its vacuum step lies 0.26 ± 0.05 V from that of the stack with no layer, for an unknown cause. So the zero of these shifts is unsure by about that much, and those from the blank were mostly more negative than the measured ones. This layer's mean shift is negative from the blank and positive from the stack with no layer, so the calculation doesn't show which way it moves a threshold.", "threshold_shift_of_all_cells_V": {"mean": -0.116, "standard_error": 0.074, "cells": 128, "mean_from_the_stack_with_no_layer": 0.149}, "r2SCAN": {"vacuum_step_hafnia_less_silica_eV": -1.59, "slab_gap_eV": 4.091, "highest_filled_state_shares": {"O": 0.94, "Si": 0.0, "Hf": 0.05, "Dy": 0.0, "Ta": 0.0}, "lowest_empty_state_shares": {"O": 0.4, "Si": 0.01, "Hf": 0.41, "Dy": 0.02, "Ta": 0.15}, "threshold_shift_V": 0.097, "largest_force_left_eV_per_angstrom": 0.102, "dopants": {"Dy": {"effective_coordination_number": 5.45, "oxygen_bond_angstrom": 2.284, "share_of_its_oxygens_on_Si": 0.26, "share_of_its_oxygens_on_Hf": 0.83}, "Ta": {"effective_coordination_number": 4.65, "oxygen_bond_angstrom": 1.922, "share_of_its_oxygens_on_Si": 0.28, "share_of_its_oxygens_on_Hf": 0.61}}, "Si_O_Si_bridges": 42, "oxygens_on_one_Si": 12, "O_O_bonds": 0}, "HSE06_on_that_structure": {"vacuum_step_hafnia_less_silica_eV": -1.726, "slab_gap_eV": 5.182}, "structure_from_the_learned_potentials": {"cell_angstrom": [10.5, 10.5, 30.0], "elements": "O Si Si O O Si Si O O Si O O Si O O O O O Si O O O O O O O O O Si O O Si O O O Si Si O O O Si O O O Si O O Si O O Si Si Si O Si O O O O Si O O Si Si Si O Si Si O O O O Hf Hf O Hf Hf O O O Hf Hf O O O O O O O O O O Hf O O O Hf Hf Hf O O O O O O Hf O Hf O O O O O O O O O Hf Hf Hf O O O Hf O O O Hf O O Hf Hf Hf O O Hf O O Hf O O Hf O Hf O O O O O Dy O O Ta O O O Dy O O Ta O Dy Dy Ta O O O Ta", "tags": "100010111110100100110000101010101110111100001000010111000110101000100110121112112212122212122221121221112221121211222221211111121211212222111122111111111111111111111111", "positions_angstrom": [[10.234, 0.344, 9.954], [2.773, 7.508, 6.37], [5.548, 6.995, 7.175], [3.584, 1.217, 8.116], [2.126, 1.067, 10.645], [3.217, 6.475, 8.881], [0.19, 4.531, 10.691], [2.739, 3.3, 14.136], [2.712, 9.222, 12.068], [4.149, 9.813, 12.456], [8.144, 2.3, 9.845], [2.497, 7.604, 7.97], [0.658, 1.662, 10.109], [8.548, 8.969, 6.213], [0.393, 4.509, 6.949], [0.823, 5.421, 14.267], [6.854, 7.806, 7.687], [10.115, 5.268, 9.312], [2.928, 1.843, 9.433], [4.827, 9.079, 13.692], [9.142, 8.653, 8.783], [6.147, 5.694, 6.413], [2.276, 0.732, 5.983], [8.913, 0.657, 7.75], [10.425, 2.916, 10.829], [10.33, 0.14, 5.605], [1.216, 7.179, 12.455], [8.212, 4.478, 7.656], [0.061, 6.251, 13.052], [4.796, 1.503, 5.833], [9.933, 5.298, 11.906], [2.027, 4.667, 6.903], [2.889, 6.883, 10.418], [7.638, 9.244, 12.166], [6.429, 3.748, 10.848], [0.05, 9.358, 9.203], [5.173, 3.847, 9.862], [1.463, 2.431, 8.868], [5.171, 9.727, 11.188], [6.99, 4.429, 18.3], [6.69, 4.342, 7.114], [7.545, 0.778, 5.489], [4.416, 7.71, 6.218], [2.776, 3.269, 6.493], [6.712, 10.219, 11.192], [5.593, 3.934, 8.256], [2.401, 5.958, 5.935], [9.656, 5.201, 7.765], [9.346, 6.672, 7.154], [6.725, 1.221, 11.79], [8.824, 0.057, 6.218], [10.363, 2.742, 16.743], [1.243, 8.678, 11.877], [0.791, 8.536, 10.334], [1.202, 10.078, 6.31], [2.55, 5.073, 8.391], [4.798, 6.534, 8.535], [1.77, 4.652, 11.058], [4.163, 2.612, 10.088], [6.364, 1.635, 6.246], [8.201, 3.086, 12.659], [6.475, 1.238, 7.828], [7.451, 2.608, 11.334], [3.366, 1.736, 6.6], [7.773, 1.135, 8.812], [0.888, 9.844, 7.901], [3.064, 5.574, 11.388], [8.456, 7.984, 7.478], [6.737, 3.186, 6.001], [1.924, 5.279, 16.604], [7.33, 10.335, 9.722], [1.851, 8.677, 5.717], [4.637, 5.665, 20.271], [4.561, 2.13, 24.085], [1.101, 7.338, 18.695], [10.218, 5.839, 18.869], [2.815, 6.903, 17.712], [2.81, 0.982, 24.509], [1.503, 2.516, 16.754], [5.759, 2.472, 14.144], [2.807, 10.048, 22.982], [6.313, 10.046, 22.98], [9.984, 2.149, 20.113], [4.56, 3.383, 22.503], [9.049, 6.698, 17.365], [6.312, 8.673, 24.45], [9.81, 8.672, 24.461], [8.071, 8.635, 22.498], [6.271, 9.795, 16.928], [2.808, 6.234, 24.51], [6.43, 9.809, 20.913], [4.56, 0.658, 22.694], [9.808, 4.792, 22.986], [8.06, 5.911, 22.69], [6.311, 0.981, 24.508], [6.116, 7.367, 20.142], [7.866, 8.333, 20.491], [4.56, 7.381, 24.082], [2.897, 3.667, 17.731], [1.052, 8.635, 22.498], [8.062, 3.385, 22.501], [9.71, 9.819, 20.86], [9.852, 4.667, 20.567], [6.248, 4.684, 20.897], [1.059, 0.662, 22.693], [2.807, 4.794, 22.988], [4.559, 5.908, 22.695], [1.13, 3.369, 20.4], [4.187, 4.128, 15.947], [6.312, 3.423, 24.456], [0.777, 10.126, 18.851], [8.062, 0.662, 22.69], [8.592, 0.584, 14.031], [4.562, 2.296, 17.836], [1.059, 3.383, 22.506], [2.806, 8.674, 24.45], [6.31, 6.233, 24.509], [8.062, 2.128, 24.084], [6.31, 4.795, 22.985], [7.795, 2.481, 14.543], [4.561, 8.633, 22.498], [4.222, 5.282, 18.285], [7.366, 4.499, 15.355], [4.629, 9.03, 20.313], [3.008, 8.795, 17.222], [7.382, 1.442, 19.108], [9.879, 4.135, 17.525], [8.062, 7.381, 24.081], [9.741, 1.385, 17.34], [9.806, 3.42, 24.46], [9.433, 0.546, 19.094], [7.699, 8.264, 17.031], [1.057, 7.382, 24.082], [2.704, 9.636, 20.815], [9.807, 6.229, 24.51], [9.81, 10.043, 22.984], [9.81, 0.978, 24.511], [1.058, 5.909, 22.694], [5.996, 4.966, 16.768], [6.178, 7.005, 16.658], [9.624, 7.294, 20.242], [0.877, 8.721, 20.275], [2.81, 3.423, 24.461], [1.059, 2.128, 24.088], [8.417, 8.801, 15.338], [9.394, 7.08, 13.794], [3.84, 0.87, 12.897], [9.687, 3.058, 15.283], [8.268, 9.254, 18.71], [2.694, 0.453, 17.931], [3.346, 5.688, 12.983], [3.611, 7.373, 19.625], [4.035, 1.946, 14.395], [4.643, 10.39, 18.861], [1.469, 4.718, 18.934], [4.364, 5.024, 10.594], [7.896, 3.466, 20.076], [2.346, 2.3, 19.264], [3.812, 0.664, 15.786], [2.808, 5.174, 14.791], [3.611, 6.759, 15.595], [9.361, 5.341, 15.602], [4.633, 8.805, 15.724], [8.886, 9.341, 13.578], [2.967, 4.723, 20.922], [0.113, 9.479, 12.769], [6.956, 1.842, 16.372], [6.048, 1.082, 17.781]]}, "structure_after_r2SCAN": {"cell_angstrom": [10.5, 10.5, 30.0], "elements": "O Si Si O O Si Si O O Si O O Si O O O O O Si O O O O O O O O O Si O O Si O O O Si Si O O O Si O O O Si O O Si O O Si Si Si O Si O O O O Si O O Si Si Si O Si Si O O O O Hf Hf O Hf Hf O O O Hf Hf O O O O O O O O O O Hf O O O Hf Hf Hf O O O O O O Hf O Hf O O O O O O O O O Hf Hf Hf O O O Hf O O O Hf O O Hf Hf Hf O O Hf O O Hf O O Hf O Hf O O O O O Dy O O Ta O O O Dy O O Ta O Dy Dy Ta O O O Ta", "tags": "100010111110100100110000101010101110111100001000010111000110101000100110121112112212122212122221121221112221121211222221211111121211212222111122111111111111111111111111", "positions_angstrom": [[10.238, 0.333, 9.96], [2.773, 7.508, 6.37], [5.548, 6.995, 7.175], [3.584, 1.217, 8.116], [2.135, 1.059, 10.646], [3.217, 6.475, 8.881], [0.184, 4.505, 10.669], [2.633, 3.196, 14.012], [2.646, 9.223, 12.071], [4.092, 9.785, 12.467], [8.15, 2.296, 9.839], [2.497, 7.604, 7.97], [0.668, 1.647, 10.11], [8.548, 8.969, 6.213], [0.393, 4.509, 6.949], [0.768, 5.351, 14.209], [6.854, 7.806, 7.687], [10.115, 5.268, 9.312], [2.924, 1.839, 9.43], [4.766, 8.957, 13.645], [9.142, 8.653, 8.783], [6.147, 5.694, 6.413], [2.276, 0.732, 5.983], [8.913, 0.657, 7.75], [10.427, 2.894, 10.828], [10.33, 0.14, 5.605], [1.185, 7.147, 12.446], [8.212, 4.478, 7.656], [0.017, 6.215, 13.012], [4.796, 1.503, 5.833], [9.903, 5.264, 11.868], [2.027, 4.667, 6.903], [2.889, 6.875, 10.421], [7.543, 9.193, 12.128], [6.425, 3.741, 10.84], [0.05, 9.358, 9.203], [5.17, 3.843, 9.856], [1.456, 2.414, 8.862], [5.096, 9.777, 11.178], [6.915, 4.318, 18.189], [6.69, 4.342, 7.114], [7.545, 0.778, 5.489], [4.416, 7.71, 6.218], [2.776, 3.269, 6.493], [6.654, 10.216, 11.17], [5.593, 3.934, 8.256], [2.401, 5.958, 5.935], [9.656, 5.201, 7.765], [9.346, 6.672, 7.154], [6.717, 1.214, 11.776], [8.824, 0.057, 6.218], [10.281, 2.594, 16.645], [1.196, 8.645, 11.864], [0.778, 8.502, 10.317], [1.202, 10.078, 6.31], [2.55, 5.073, 8.391], [4.798, 6.534, 8.535], [1.761, 4.636, 11.033], [4.157, 2.611, 10.083], [6.364, 1.635, 6.246], [8.197, 3.069, 12.639], [6.475, 1.238, 7.828], [7.443, 2.6, 11.316], [3.366, 1.736, 6.6], [7.773, 1.135, 8.812], [0.888, 9.844, 7.901], [3.053, 5.554, 11.37], [8.456, 7.984, 7.478], [6.737, 3.186, 6.001], [1.845, 5.126, 16.524], [7.304, 10.334, 9.712], [1.851, 8.677, 5.717], [4.568, 5.481, 20.159], [4.475, 1.954, 23.968], [1.068, 7.134, 18.644], [10.151, 5.676, 18.778], [2.763, 6.727, 17.597], [2.724, 0.805, 24.392], [1.42, 2.352, 16.65], [5.698, 2.472, 14.025], [2.722, 9.871, 22.865], [6.227, 9.87, 22.863], [9.856, 1.965, 20.007], [4.474, 3.206, 22.387], [9.028, 6.561, 17.261], [6.227, 8.497, 24.333], [9.725, 8.496, 24.345], [7.986, 8.458, 22.382], [6.216, 9.623, 16.854], [2.722, 6.058, 24.394], [6.349, 9.646, 20.789], [4.475, 0.482, 22.578], [9.722, 4.616, 22.869], [7.974, 5.734, 22.574], [6.226, 0.805, 24.392], [6.055, 7.183, 20.078], [7.783, 8.158, 20.393], [4.474, 7.204, 23.965], [2.807, 3.461, 17.696], [0.966, 8.458, 22.382], [7.977, 3.208, 22.385], [9.624, 9.663, 20.749], [9.747, 4.488, 20.464], [6.163, 4.495, 20.782], [0.974, 0.485, 22.576], [2.721, 4.617, 22.872], [4.473, 5.732, 22.579], [1.002, 3.163, 20.299], [4.09, 3.827, 15.851], [6.226, 3.246, 24.34], [0.665, 9.924, 18.707], [7.977, 0.485, 22.573], [8.511, 0.514, 13.975], [4.489, 2.187, 17.898], [0.973, 3.207, 22.389], [2.72, 8.497, 24.333], [6.224, 6.056, 24.392], [7.977, 1.952, 23.967], [6.224, 4.618, 22.869], [7.712, 2.4, 14.472], [4.476, 8.457, 22.382], [4.143, 5.076, 18.175], [7.298, 4.385, 15.291], [4.554, 8.861, 20.203], [2.889, 8.608, 17.032], [7.282, 1.265, 18.957], [9.791, 3.972, 17.443], [7.976, 7.204, 23.965], [9.642, 1.235, 17.217], [9.72, 3.244, 24.343], [9.34, 0.371, 18.965], [7.661, 8.117, 16.944], [0.971, 7.205, 23.966], [2.618, 9.441, 20.686], [9.721, 6.052, 24.394], [9.725, 9.866, 22.867], [9.724, 0.801, 24.394], [0.972, 5.733, 22.578], [5.893, 4.825, 16.674], [6.154, 6.858, 16.589], [9.548, 7.128, 20.143], [0.777, 8.553, 20.16], [2.724, 3.247, 24.344], [0.974, 1.951, 23.971], [8.364, 8.723, 15.277], [9.332, 7.01, 13.747], [3.8, 0.804, 13.004], [9.63, 2.953, 15.187], [8.208, 9.081, 18.62], [2.588, 0.247, 17.82], [3.307, 5.64, 12.971], [3.609, 7.209, 19.447], [4.014, 1.942, 14.463], [4.53, 10.186, 18.72], [1.369, 4.5, 18.846], [4.362, 5.018, 10.59], [7.805, 3.289, 19.952], [2.204, 2.07, 19.183], [3.885, 0.614, 15.842], [2.717, 4.999, 14.712], [3.69, 6.484, 15.588], [9.289, 5.211, 15.516], [4.623, 8.582, 15.667], [8.81, 9.277, 13.52], [2.888, 4.569, 20.803], [0.041, 9.428, 12.731], [6.802, 1.72, 16.256], [5.917, 0.926, 17.663]]}, "notes_on_the_results": {"known_limit": "Where our DFT code holds a lanthanide's 4f shell in the core, it uses pslibrary's PAW files with an added f projector. That projector was set by agreement with VASP, so a repeat in VASP isn't wholly independent. "}, "run_times": ["melt and quench of 2 cells with the learned potential PET-MAD, 64 runs (168 atoms): 2,017 to 6,355 s each on 4 vCPUs (AMD EPYC, Intel Xeon).", "r²SCAN relaxation in our DFT code, 128 runs (168 atoms): 111 to 1,017 s each on 16 vCPUs (AMD EPYC, Intel Xeon).", "HSE06 single point in our DFT code, 4 runs (168 atoms): 610 to 1,222 s each on 16 vCPUs (AMD EPYC, Intel Xeon)."]}